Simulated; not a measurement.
{"formula": "HfZrTiNiPd3As4", "space_group": "Pm", "property": "plasma frequency and Fermi velocity", "method": {"name": "r²SCAN", "program": "The DFT code and BoltzTraP2 26.3.1", "known_error": "In our tests on 28 metals, its plasma frequencies missed the measured ones by 13% in the median and were mostly too high, most of all in the magnets Fe and FeSn, at 1.7 and 2.6 times the measured."}, "notes": ["BoltzTraP2 interpolated the bands from 2254 irreducible k-points. The sums over the Fermi surface are at 300 K, without spin–orbit coupling. The plasma frequency is Drude's, unscreened. All electrons are taken to have one mean free path λ, which isn't calculated. Correlations that make electrons heavier are left out."], "caution": "Some of these results are doubtful; see the notes after them.", "structure": {"cell": {"a": 6.451, "b": 3.821, "c": 7.612, "beta": 91.79}, "sites": [["Hf", "1a", 0, 0, 0], ["Zr", "1b", 0.0793, 0.5, 0.3772], ["Ti", "1a", 0.5052, 0, 0.8795], ["Ni", "1b", 0.6925, 0.5, 0.1271], ["Pd", "1a", 0.3997, 0, 0.2604], ["Pd", "1a", 0.8976, 0, 0.624], ["Pd", "1b", 0.1775, 0.5, 0.7506], ["As", "1a", 0.3281, 0, 0.5777], ["As", "1a", 0.7864, 0, 0.301], ["As", "1b", 0.3059, 0.5, 0.0621], ["As", "1b", 0.7626, 0.5, 0.8187]], "relaxed_in": "r²SCAN", "starting_structure": "a calculated one from the Open Quantum Materials Database"}, "values": {"plasma_frequency_eV": 0.93, "rms_fermi_velocity_1e5_m_per_s": 2.55, "resistivity_times_mean_free_path_1e-16_ohm_m2": 150, "lowest_plasma_frequency_eV": 0.71, "highest_plasma_frequency_eV": 1.08, "resistivity_times_mean_free_path_along_best_axis_1e-16_ohm_m2": 105, "resistivity_times_mean_free_path_along_worst_axis_1e-16_ohm_m2": 253}, "ground_state": {"method": "r²SCAN", "program": "dft", "energy_above_hull_meV_per_atom": 19, "magnetic_order": "none"}, "notes_on_the_results": {"notes": ["The plasma frequency is 1.08 eV along b, 0.97 at 9° from [101] and 0.71 along [10−1], with a root mean square of 0.93. On their own k-mesh, these sums have 0.087 states per eV and atom at the Fermi level.", "The resistivity times λ is 105 × 10⁻¹⁶ Ω m² along b, 154 at 12° from [101] and 253 at 2° from [10−1], with a harmonic mean of 150.", "In this method it has few carriers, whose number rests on a slight overlap of the bands, so these figures are only rough."]}, "run_times": {"this_property": ["r²SCAN single point with band energies, 8 runs (11 atoms, 240 k-points): from 37 s (bands at 110 k-points) to 1.9 min (bands at 1,127 k-points) on 16 vCPUs (Intel Xeon), summing to 9.8 min.", "BoltzTraP2, band interpolation and Boltzmann transport, 4 runs (11 atoms, 4 bands): from 2 s (110 irreducible k-points) to 22 s (2,254 irreducible k-points) on 4 vCPUs (AMD EPYC), summing to 30 s.", "Together these used 2.6 vCPU-hours."]}}